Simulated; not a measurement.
{"material": "amorphous Al₆₇Si₂₈Ca₅ oxide", "family": "silicate glasses and oxynitrides", "design": {"base": "Al", "second": "Ca", "second_percent": 5, "third": "Si", "third_percent": 28, "fourth": null, "fourth_percent": 0, "nitrogen": 0}, "nominal_atomic_percent": {"Al": 25.62, "Ca": 1.91, "O": 61.76, "Si": 10.71}, "method": "One cell of this glass, which learned potentials quenched from the melt and DFT then relaxed. One cell's values scatter about the glass's. Springs kept the hot anions from pairing. So fast a quench leaves more disorder than a real glass has, and the composition may really crystallise or unmix. VASP then calculated the cells in r²SCAN+rVV10 at one k-point, without spin. A cell counts as relaxed if no force is over 0.15 eV/Å. A learned potential proposes how the ions follow a strain or a field, and directions in which it slides are pinned. That can leave one cell's modulus a fifth too high. The moduli are Voigt's averages, an upper bound. Neighbours are counted within 1.32 times the cation's usual distance to its three nearest anions, and their means are over the cations. The mean bond length averages each kind of bond's median. The formation energy is from the elements' crystals and molecules, whose runs had their own cutoff and k-meshes, with no correction. The electrons' responses are plain r²SCAN's. The spectrum is of independent electrons on a finer mesh, with the empty bands raised by HSE06's shift. Tauc's line is fitted where α is 30,000 to 200,000 per cm, and no gap is given where it ends well below the cells' lowest transitions. The index is at 633 nm, from ε∞ in a finite field, with that spectrum's dispersion.", "check_against_measurements": {"summary": "Against measurements on dense films and bulk glasses of oxides and oxynitrides, this method's mean error, and its root-mean-square error in a change, were: density 1% low and 5% (45 cases); Young's modulus 18% low and 21% (29 cases); index 1% high and 3% (34 cases); dielectric constant κ 3% low and 37% (76 cases); Tauc gap 13% low and 23% (31 cases, and 1 with no value). Over amorphous materials of all sorts, they were 1% high and 2% for 50 bond lengths, and 1% high and 13% for 53 coordination numbers. No formation energy or thermal conductivity was compared.", "properties": {"density": {"bar": "met", "least_change_taken_as_resolved": "12%"}, "Young's modulus": {"bar": "missed, with an error in a change of 21% (23% among films), against a bar of 11% and 64% for predicting no change", "least_change_taken_as_resolved": "26%"}, "refractive index": {"bar": "missed, with an error in a change of 4.1% among films, against a bar of 3.5% and 19% for predicting no change", "least_change_taken_as_resolved": "7%"}, "dielectric constant κ": {"bar": "missed, with an error in a change of 37% (45% among films), against a bar of 15% and 90% for predicting no change", "least_change_taken_as_resolved": "57%"}, "Tauc gap": {"bar": "missed, with an error in a change of 23%, against a bar of 9% and 39% for predicting no change", "least_change_taken_as_resolved": "26%"}, "mean bond length": {"bar": "missed, with an error in a change of 2.7% among films, against a bar of 2% and 22% for predicting no change", "least_change_taken_as_resolved": "4%"}, "mean coordination number": {"bar": "missed, with an error in a change of 13% (15% among films), against a bar of 10% and 69% for predicting no change", "least_change_taken_as_resolved": "17%"}}}, "atoms_in_the_cell": {"Al": 26, "Ca": 2, "O": 63, "Si": 11}, "density_g_per_cm3": 2.947, "youngs_modulus_gpa": 127.63, "mean_coordination": 4.436, "mean_bond_length_angstrom": 1.794, "formation_energy_ev_per_atom": -3.131, "static_dielectric_constant": 7.218, "refractive_index": 1.634, "tauc_gap_ev": 5.894, "bulk_modulus_gpa": 92.296, "shear_modulus_gpa": 50.267, "electronic_dielectric_constant": 2.634, "hse06_gap_between_levels_at_gamma_ev": 5.383, "failures": [], "structure_from_the_learned_potential": {"cubic_cell_side_angstrom": 10.605, "positions_angstrom": {"Al": [[2.266, 4.935, 8.529], [2.752, 6.398, 2.743], [5.976, 8.775, 0.981], [6.078, 9.633, 8.391], [7.412, 0.549, 0.682], [6.356, 6.996, 6.578], [2.411, 0.657, 2.064], [0.01, 0.323, 1.097], [5.03, 0.168, 2.939], [1.525, 8.09, 0.781], [0.381, 7.656, 3.971], [4.274, 4.067, 6.357], [3.838, 7.16, 10.209], [6.759, 10.023, 5.33], [1.851, 3.735, 0.991], [1.771, 6.389, 6.291], [8.29, 0.611, 3.379], [4.083, 1.57, 5.053], [0.488, 2.49, 9.28], [4.731, 1.701, 7.884], [2.246, 4.218, 4.1], [5.205, 4.896, 8.634], [10.303, 6.883, 8.894], [7.038, 2.549, 5.758], [7.945, 1.775, 8.567], [8.935, 4.23, 7.869]], "Ca": [[7.512, 7.034, 9.819], [9.978, 5.941, 1.617]], "O": [[2.721, 4.901, 6.814], [7.641, 9.468, 3.829], [8.983, 2.538, 3.094], [1.795, 10.139, 7.898], [8.929, 0.225, 1.497], [7.436, 2.127, 10.39], [9.872, 0.191, 3.95], [0.18, 7.264, 10.562], [3.744, 5.668, 9.307], [2.675, 8.309, 9.537], [7.651, 1.04, 5.097], [3.991, 1.294, 9.44], [2.577, 4.644, 2.327], [1.414, 2.249, 7.859], [6.463, 4.637, 9.866], [5.239, 8.963, 2.647], [5.337, 2.469, 6.121], [8.981, 5.113, 3.734], [6.484, 9.948, 10.316], [0.169, 3.754, 1.613], [4.38, 3.455, 8.122], [9.912, 9.671, 6.337], [5.443, 7.431, 0.105], [7.676, 8.322, 1.337], [9.268, 8.26, 8.459], [2.636, 7.825, 6.85], [1.521, 3.984, 9.863], [7.382, 9.525, 6.937], [9.035, 5.632, 8.942], [1.13, 7.16, 2.466], [4.393, 9.539, 7.97], [3.44, 1.155, 6.679], [0.765, 3.342, 4.151], [5.727, 8.179, 5.3], [7.576, 3.11, 7.365], [5.196, 2.837, 0.762], [1.121, 9.079, 4.528], [2.725, 2.197, 1.028], [1.124, 0.842, 5.673], [2.107, 5.935, 4.518], [5.283, 0.193, 4.72], [7.441, 4.128, 1.688], [0.997, 6.116, 8.013], [4.28, 6.674, 3.514], [6.644, 0.784, 2.302], [9.563, 4.469, 6.277], [1.425, 9.81, 1.345], [2.997, 7.13, 1.104], [3.555, 3.354, 4.836], [5.464, 5.426, 6.912], [6.931, 3.623, 4.367], [9.462, 2.904, 8.865], [6.857, 7.008, 3.315], [9.439, 7.665, 3.128], [0.757, 1.371, 2.393], [3.404, 0.93, 3.486], [4.191, 0.29, 1.262], [8.859, 0.273, 8.553], [10.533, 6.685, 5.403], [6.289, 7.716, 8.183], [7.901, 6.491, 5.9], [6.31, 0.902, 8.153], [0.422, 1.207, 10.349]], "Si": [[7.954, 8.147, 2.929], [0.193, 10.26, 5.106], [8.937, 9.59, 7.594], [0.03, 2.73, 2.902], [9.19, 5.714, 5.36], [2.897, 8.93, 7.997], [7.985, 3.894, 3.241], [1.87, 0.937, 7.097], [6.641, 3.47, 0.385], [4.123, 1.667, 0.337], [5.44, 7.677, 3.76]]}}, "structure_relaxed_by_dft": {"cubic_cell_side_angstrom": 10.575, "positions_angstrom": {"Al": [[2.289, 4.865, 8.468], [2.754, 6.4, 2.682], [6.004, 8.713, 1.001], [6.057, 9.609, 8.373], [7.39, 0.547, 0.683], [6.329, 6.987, 6.563], [2.403, 0.657, 2.059], [0.012, 0.319, 1.108], [5.014, 0.164, 2.933], [1.536, 8.084, 0.752], [0.485, 7.502, 3.988], [4.272, 4.07, 6.308], [3.85, 7.156, 10.154], [6.74, 9.995, 5.319], [1.842, 3.734, 0.992], [1.718, 6.393, 6.303], [8.276, 0.593, 3.366], [4.074, 1.584, 5.022], [0.479, 2.48, 9.26], [4.709, 1.71, 7.851], [2.225, 4.264, 4.107], [5.192, 4.899, 8.596], [10.285, 6.859, 8.859], [7.022, 2.54, 5.746], [7.917, 1.765, 8.549], [8.894, 4.211, 7.865]], "Ca": [[7.521, 7.039, 9.778], [9.91, 5.954, 1.575]], "O": [[2.705, 4.904, 6.724], [7.622, 9.422, 3.834], [8.954, 2.523, 3.093], [1.773, 10.148, 7.883], [8.9, 0.222, 1.488], [7.4, 2.115, 10.365], [9.86, 0.132, 3.893], [0.181, 7.264, 10.512], [3.729, 5.671, 9.248], [2.658, 8.31, 9.52], [7.646, 1.035, 5.084], [3.981, 1.322, 9.411], [2.572, 4.644, 2.326], [1.359, 2.278, 7.798], [6.446, 4.618, 9.819], [5.227, 8.921, 2.644], [5.317, 2.474, 6.112], [8.964, 5.091, 3.743], [6.495, 9.888, 10.297], [0.157, 3.769, 1.612], [4.319, 3.474, 8.087], [9.891, 9.603, 6.288], [5.456, 7.385, 0.108], [7.702, 8.24, 1.371], [9.246, 8.226, 8.417], [2.59, 7.827, 6.842], [1.537, 3.955, 9.832], [7.36, 9.489, 6.919], [9.011, 5.616, 8.926], [1.12, 7.135, 2.386], [4.372, 9.531, 7.95], [3.411, 1.184, 6.647], [0.757, 3.367, 4.156], [5.699, 8.161, 5.296], [7.535, 3.1, 7.361], [5.177, 2.852, 0.786], [1.158, 8.988, 4.507], [2.721, 2.204, 1.042], [1.105, 0.817, 5.625], [1.987, 6.015, 4.46], [5.272, 0.203, 4.713], [7.434, 4.125, 1.68], [1.005, 6.058, 8.006], [4.244, 6.636, 3.541], [6.631, 0.772, 2.305], [9.51, 4.419, 6.266], [1.434, 9.789, 1.354], [3.028, 7.141, 1.085], [3.563, 3.381, 4.782], [5.451, 5.416, 6.874], [6.893, 3.611, 4.356], [9.418, 2.9, 8.877], [6.832, 6.958, 3.33], [9.444, 7.585, 3.22], [0.761, 1.388, 2.392], [3.393, 0.929, 3.481], [4.188, 0.29, 1.259], [8.853, 0.279, 8.5], [10.487, 6.662, 5.483], [6.248, 7.696, 8.169], [7.863, 6.471, 5.895], [6.285, 0.901, 8.133], [0.443, 1.196, 10.327]], "Si": [[7.971, 8.08, 2.975], [0.21, 10.169, 5.051], [8.923, 9.557, 7.55], [0.029, 2.741, 2.904], [9.155, 5.689, 5.369], [2.871, 8.935, 7.979], [7.962, 3.884, 3.239], [1.838, 0.96, 7.049], [6.623, 3.469, 0.385], [4.111, 1.675, 0.344], [5.414, 7.642, 3.763]]}}, "run_times": ["melt and quench on the learned potential PET-MAD-S 1.6 (with VASP's single points, to correct its pressure), 6 runs (99 to 102 atoms): 7,522 to 7,965 s each on 4 vCPUs (AMD EPYC).", "r²SCAN+rVV10 relaxation in VASP, 6 runs (99 to 102 atoms): 254 to 448 s each on 16 vCPUs (AMD EPYC, Intel Xeon).", "r²SCAN response to a field in VASP, 4 runs (102 atoms): 519 to 1,232 s each on 16 vCPUs (AMD EPYC, Intel Xeon).", "r²SCAN+rVV10 force constants in VASP, 4 runs (102 atoms): 653 to 787 s each on 16 vCPUs (AMD EPYC).", "r²SCAN+rVV10 elastic constants in VASP, 6 runs (99 to 102 atoms): 827 to 1,091 s each on 16 vCPUs (AMD EPYC, Intel Xeon).", "HSE06 levels in VASP, 4 runs (102 atoms): 127 to 147 s each on 16 vCPUs (AMD EPYC, Intel Xeon).", "r²SCAN optical spectrum in VASP, 4 runs (102 atoms): 484 to 588 s each on 16 vCPUs (AMD EPYC, Intel Xeon)."]}